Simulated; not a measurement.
{"formula": "Cs2NaNiF6", "space_group": "C2/m", "property": "electric field gradients and quadrupole couplings", "method": {"name": "r²SCAN+U (U = 2.4 eV on Ni)", "program": "our DFT code", "known_error": "In our tests on 74 crystals, none a known magnet or with a U, 83 quadrupole couplings lay typically 10% from the measured ones, but small ones can be far off, and in four salts with nearly degenerate d orbitals Fe's Mössbauer splittings were mostly 1.6 to 3 times too large."}, "notes": ["The gradients are for atoms at rest. Vzz is the tensor's principal value of largest size. A coupling is the size of eQVzz/h, for the isotope's tabulated quadrupole moment Q (Stone, IAEA, INDC(NDS)-0833, 2021). A site's number counts its element's sites in the structure's order.", "The gradients are those of the magnetic state, whose order, uneven filling of the orbitals or slight distortion can give a site a gradient or an asymmetry that the structure's symmetry forbids. Where it makes a site's atoms differ, the largest is given. An NQR line leaves out the hyperfine field of that order, which would split it.", "The remaining notes are on the crystal's structure and ground state.", "In our tests on five chlorides and bromides, the gap in r²SCAN with a U was up to 1.5 eV too narrow. We have tested no fluoride, whose gap may be several eV too narrow.", "r²SCAN+U can choose the wrong magnetic order, or give one to a crystal that really has none.", "With a U, an order of the d orbitals can distort a crystal far more than it really does."], "caution": "Some of these results are doubtful; see the notes after them.", "values": {"sites": {"Cs1": {"Vzz_1e21_V_per_m2": -1.26, "asymmetry": 0.1, "isotope": "133Cs", "quadrupole_coupling_size_MHz": 0.105, "highest_NQR_line_MHz": 0.022}, "Cs2": {"Vzz_1e21_V_per_m2": 4.33, "asymmetry": 0.38, "isotope": "133Cs", "quadrupole_coupling_size_MHz": 0.359, "highest_NQR_line_MHz": 0.076}, "Na": {"Vzz_1e21_V_per_m2": 0.64, "asymmetry": 0.21, "Vzz_axis": "towards a neighbouring F", "isotope": "23Na", "quadrupole_coupling_size_MHz": 1.6, "highest_NQR_line_MHz": 0.805}, "Ni1": {"Vzz_1e21_V_per_m2": 15.4, "asymmetry": 0.06, "isotope": "61Ni", "quadrupole_coupling_size_MHz": 60.2, "highest_NQR_line_MHz": 30.1}, "Ni2": {"Vzz_1e21_V_per_m2": 15.4, "asymmetry": 0.12, "isotope": "61Ni", "quadrupole_coupling_size_MHz": 60.2, "highest_NQR_line_MHz": 30.2}, "F1": {"Vzz_1e21_V_per_m2": 17.9, "asymmetry": 0.01}, "F2": {"Vzz_1e21_V_per_m2": 17.6, "asymmetry": 0.05}, "F3": {"Vzz_1e21_V_per_m2": 11.0, "asymmetry": 0.01}, "F4": {"Vzz_1e21_V_per_m2": 10.6, "asymmetry": 0.1}}}, "structure": {"cell": {"a": 10.641, "b": 6.251, "c": 10.625, "beta": 109.97}, "sites": [["Cs", "4i", 0.1226, 0, 0.3836], ["Cs", "4i", 0.2855, 0, 0.8485], ["Na", "4i", 0.3997, 0, 0.2111], ["Ni", "2a", 0, 0, 0], ["Ni", "2d", 0, 0.5, 0.5], ["F", "4i", 0.1723, 0, 0.1063], ["F", "4i", 0.4009, 0, 0.6067], ["F", "8j", 0.0412, 0.2219, 0.8925], ["F", "8j", 0.113, 0.2877, 0.6165]], "relaxed_in": "r²SCAN+U (U = 2.4 eV on Ni)", "starting_structure": "a calculated one from the Open Quantum Materials Database"}, "ground_state": {"method": "r²SCAN+U", "program": "our DFT code", "energy_above_hull_meV_per_atom": 0, "magnetic_order": "ferromagnetic", "kind_of_order_is_decided_in_this_method": false}, "notes_on_the_results": {"notes": ["The gradient at Ni1 and Ni2 is less sure than the known error says. In our repeats of gradients over 0.3 × 10²¹ V/m² that passed our other checks, our DFT code's and VASP's sizes differed by over a quarter at 17 of 48 sites of Ni and 12 of 44 of Ir, against 4% of all others.", "The remaining notes are on the crystal's structure and ground state.", "The crystal's relaxation began in space group R-3m with 20 atoms in the primitive cell, and didn't keep that symmetry.", "The magnetic order is undecided, since the lowest states are too close to rank with confidence.", "The gap depends on the order: in r²SCAN+U and on the same k-points, another state, with opposed spins and no net moment, has a gap that is 0.07 eV wider.", "The electrons with a U may settle in several states, and this is the lowest that a search found in this cell."]}, "run_times": {"this_property": ["Our DFT code, r²SCAN+U single point with electric field gradients (20 atoms, 108 k-points, spin-polarised): 72 s on 16 vCPUs (Intel Xeon)."]}}